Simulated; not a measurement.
{"formula": "Sc2O3", "space_group": "Pnma", "property": "relaxed structure and formation energy", "method": {"name": "r²SCAN", "program": "dft", "known_error": "On oxides and halides in our tests, it missed measured formation enthalpies by 0.07 eV per atom and volumes by 1% on average. Its competing phases and elements may have used any of our builds. Put on one zero, their energies agreed within 0.13 meV per atom in nine of ten, but about one magnetic run in fifty ended in another state."}, "notes": ["A learned potential took the relaxation's first steps, and DFT finished it. No distortion of lower symmetry was looked for, except any that an order of spins or orbitals brings, so the crystal may be unstable against one.", "The hull is built from a list of measured and predicted phases of these elements, in the same method. Most of those were relaxed by a learned potential and then loosely by DFT, which in a few left the potential's cell as it was.", "In our tests the cohesive energies of 22 transition metals missed by 0.4 eV per atom on average, and a compound carries its elements' errors in proportion.", "A label such as Sc1 counts that element's sites, in the structure's order.", "The formation energy is relative to hcp Sc (ferromagnetic in r²SCAN, unlike the real metal; the moments lower that metal by about 40 meV per Sc atom) and O₂ molecules.", "The gap in r²SCAN is typically 20 to 30% too narrow, by our tests."], "values": {"formation_energy_eV_per_atom": -3.706, "energy_above_hull_meV_per_atom": 151, "cohesive_energy_eV_per_atom": 7.02, "band_gap_eV": 2.89, "gap_is_direct": true, "least_direct_gap_eV": 2.89, "density_g_per_cm3": 4.44, "volume_Å3_per_atom": 10.32, "magnetic_order": "none", "dimensions_of_bonding": 3, "is_polar": false, "nearest_neighbours_Å": {"Sc–O": 2.05}, "neighbours": {"Sc1": "8 O at 2.09 to 2.52 Å", "Sc2": "7 O at 2.05 to 2.38 Å", "O1": "5 Sc at 2.05 to 2.52 Å", "O2": "5 Sc (2 at 2.09, 1 at 2.18 and 2 at 2.34 Å)", "O3": "5 Sc (2 at 2.17 and 3 at 2.23 Å)"}, "shortest_distances_of_other_pairs_Å": {"Sc–Sc": 3.02}, "lowest_mixture_of_other_formulas": [{"formula": "ScO2", "space_group": "Cmcm", "share_of_atoms": 0.6, "formation_energy_eV_per_atom": -2.855, "structure_is_from": "the Materials Project"}, {"formula": "ScO", "space_group": "Fm-3m", "share_of_atoms": 0.4, "formation_energy_eV_per_atom": -3.116, "structure_is_from": "the Materials Project"}], "energy_above_that_mixture_meV_per_atom": -746}, "measured": ["Measured on Sc2O3 (Ia-3): band gap 6.0 eV (approximate).", "Measured on Sc2O3 (Ia-3): band gap 5.7 eV.", "Measured on Sc2O3 (Ia-3): band gap 6.3 eV.", "Measured on Sc2O3 (bixbyite, Ia-3): band gap 6.3 eV.", "Measured on Sc2O3 (cubic, Ia-3): band gap 6.0 eV.", "Measured on Sc2O3 (Ia-3): cohesive energy 7.03 eV per atom (with the zero-point motion left in, extrapolated to 0 K, from enthalpies of formation and atomisation).", "Measured on Sc2O3 (Ia-3): cohesive energy 7.07 eV per atom (heats of formation).", "Measured on Sc2O3 (Ia-3): density 3.864 g/cm³ (powder, given as specific gravity).", "Measured on Sc2O3 (cubic, Ia-3): density 3.86 g/cm³ (293 K).", "Measured on Sc2O3 (body-centred cubic, Ia-3): density 3.864 g/cm³.", "Measured on Sc2O3 (C-type (bcc), Ia-3): formation enthalpy -1909 kJ/mol (298.15 K).", "Measured on Sc2O3 (Ia-3): formation enthalpy -1909.9 kJ/mol (298 K).", "Measured on Sc2O3 (Ia-3): formation enthalpy -1906.7 kJ/mol (298 K).", "Measured on Sc2O3 (Ia-3): volume 11.92 Å³/atom (diffraction)."], "structure": {"cell": {"a": 5.613, "b": 3.049, "c": 12.067}, "sites": [["Sc", "4c", 0.1781, 0.25, 0.1984], ["Sc", "4c", 0.2605, 0.25, 0.951], ["O", "4c", 0.026, 0.25, 0.3948], ["O", "4c", 0.1353, 0.25, 0.7797], ["O", "4c", 0.3647, 0.25, 0.5646]], "relaxed_in": "r²SCAN", "before_relaxation": {"source": "a calculated one from the Materials Cloud three-dimensional crystals database, as copied in the data set Massive Atomic Diversity", "space_group": "Pnma", "cell": {"a": 5.594, "b": 3.037, "c": 11.949}, "sites": [["Sc", "4c", 0.1729, 0.25, 0.1999], ["Sc", "4c", 0.2608, 0.25, 0.9516], ["O", "4c", 0.025, 0.25, 0.3939], ["O", "4c", 0.1366, 0.25, 0.7799], ["O", "4c", 0.365, 0.25, 0.565]]}}, "notes_on_the_results": {"notes": ["Through its 8 O, Sc1 shares faces with 5 Sc, edges with 4 Sc, and corners with 9 Sc. Through its 7 O, Sc2 shares a face with 1 Sc, edges with 10 Sc, and corners with 5 Sc.", "The crystal lies 151 meV per atom above another structure of this formula, a measured one (COD 4501808) in space group Ia-3. That structure has a formation energy of −3.857 eV per atom and 11.9 Å³ per atom, and is listed with 40 atoms in its primitive cell. On its own mesh of k-points, that structure's gap is 4.4 eV in r²SCAN.", "No moments survive from a start with parallel spins.", "The band gap is direct, at Γ."]}, "run_times": {"relaxation_and_ground_state": ["r²SCAN single point, 2 runs (20 atoms): 15 s (180 k-points) and 18 s (40 k-points, spin-polarised) on 4 vCPUs (Intel Xeon).", "r²SCAN relaxation (20 atoms, 40 k-points, 6 steps): 17 s on 4 vCPUs (Intel Xeon 6975P-C).", "r²SCAN single point with band energies (20 atoms, 40 k-points, bands at 90 k-points): 8 s on 16 vCPUs (AMD EPYC).", "r²SCAN single point with band energies, 2 runs (20 atoms, 40 k-points): 10 s (bands at 21 k-points) and 14 s (bands at 17 k-points) on 4 vCPUs.", "Together these used 7.1 vCPU-minutes."]}}